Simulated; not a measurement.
{"formula": "LaScAg2Sn2", "space_group": "P3m1", "property": "plasma frequency and Fermi velocity", "method": {"name": "r²SCAN", "program": "The DFT code and BoltzTraP2 26.3.1", "known_error": "In our tests on 28 metals, its plasma frequencies missed the measured ones by 13% in the median and were mostly too high, most of all in the magnets Fe and FeSn, at 1.7 and 2.6 times the measured."}, "notes": ["BoltzTraP2 interpolated the bands from 173 irreducible k-points. The sums over the Fermi surface are at 300 K, without spin–orbit coupling. The plasma frequency is Drude's, unscreened. All electrons are taken to have one mean free path λ, which isn't calculated. Correlations that make electrons heavier are left out."], "structure": {"cell": {"a": 4.686, "c": 7.623}, "sites": [["La", "1a", 0, 0, 0], ["Sc", "1a", 0, 0, 0.4952], ["Ag", "1b", "1/3", "2/3", 0.3303], ["Ag", "1c", "2/3", "1/3", 0.7398], ["Sn", "1b", "1/3", "2/3", 0.706], ["Sn", "1c", "2/3", "1/3", 0.2406]], "relaxed_in": "r²SCAN", "starting_structure": "a calculated one from the Open Quantum Materials Database"}, "values": {"plasma_frequency_eV": 1.78, "rms_fermi_velocity_1e5_m_per_s": 4.02, "resistivity_times_mean_free_path_1e-16_ohm_m2": 68.0, "lowest_plasma_frequency_eV": 1.19, "highest_plasma_frequency_eV": 2.01, "resistivity_times_mean_free_path_along_best_axis_1e-16_ohm_m2": 55.4, "resistivity_times_mean_free_path_along_worst_axis_1e-16_ohm_m2": 124}, "ground_state": {"method": "r²SCAN", "program": "dft", "energy_above_hull_meV_per_atom": 6, "magnetic_order": "none"}, "notes_on_the_results": {"notes": ["The plasma frequency is 2.01 eV in the ab plane and 1.19 along c, with a root mean square of 1.78. On their own k-mesh, these sums have 0.18 states per eV and atom at the Fermi level.", "The resistivity times λ is 55.4 × 10⁻¹⁶ Ω m² in the ab plane and 124 along c, with a harmonic mean of 68.0."]}, "run_times": {"this_property": ["r²SCAN single point with band energies, 2 runs (6 atoms, 375 k-points): 17 s (bands at 72 k-points) and 30 s (bands at 173 k-points) on 4 vCPUs (AMD EPYC).", "r²SCAN single point with band energies (6 atoms, 375 k-points, bands at 320 k-points): 18 s on 16 vCPUs (AMD EPYC).", "BoltzTraP2, band interpolation and Boltzmann transport, 2 runs (6 atoms): 3 s (4 bands, 72 irreducible k-points) and 4 s (5 bands, 173 irreducible k-points) on 4 vCPUs (Intel Xeon).", "Together these used 8.4 vCPU-minutes."]}}